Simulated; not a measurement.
{"formula": "Nd3NiGaS7", "space_group": "P6_3", "property": "relaxed structure and formation energy", "method": {"name": "r²SCAN", "program": "our DFT code", "known_error": "On compounds of trivalent lanthanides with 4f in the core in our tests, it missed measured volumes by 1.5% and five formation enthalpies by 0.1 eV per atom on average. Its competing phases and elements may have used one too. Put on one zero, their energies agreed within 0.13 meV per atom in nine of ten, but about one magnetic run in fifty ended in another state."}, "notes": ["A learned potential took the relaxation's first steps, and DFT finished it. No distortion of lower symmetry was looked for, except any that an order of spins or orbitals brings, so the crystal may be unstable against one.", "The hull is built from a list of measured and predicted phases of these elements, in the same method. Most of those were relaxed by a learned potential and then loosely by DFT, which in a few left the potential's cell as it was.", "A label such as S1 counts that element's sites, in the structure's order.", "Our list of phases has no other structure of this formula, so none was compared.", "Nd is calculated as trivalent, with its 4f electrons held in the core, so their moment and levels are left out. Its PAW file is pslibrary's, regenerated with an added f projector that was set by agreement with VASP.", "Holding 4f in the core leaves false steps in formation energy from one lanthanide to the next. The energy above the hull mostly cancels these steps. A frozen 4f shell overstates the lanthanides' contraction. In our r²SCAN tests against measured cells, insulators' volumes were typically 2% too large with Pr or Nd and 1 to 2% too small with Dy to Tm, against 0.5% too large with Y, La or Lu.", "r²SCAN can choose the wrong magnetic order, or give one to a crystal that really has none."], "caution": "Some of these results are doubtful; see the notes after them.", "values": {"formation_energy_eV_per_atom": -1.771, "energy_above_hull_meV_per_atom": 0, "band_gap_eV": 1.64, "gap_is_direct": false, "least_direct_gap_eV": 1.73, "density_g_per_cm3": 4.97, "volume_Å3_per_atom": 21.87, "magnetic_order_without_4f_moments": "antiferromagnetic", "kind_of_order_is_decided_in_this_method": true, "net_moment_without_4f_moments_μB_per_formula_unit": 0.0, "dimensions_of_bonding": 3, "is_polar": true, "nearest_neighbours_Å": {"Ga–S": 2.24, "Ni–S": 2.45, "Nd–S": 2.84}, "neighbours": {"Nd": "7 S at 2.84 to 3.09 Å [2 more S at 3.84 to 3.94 Å]", "Ni": "6 S (3 at 2.45 and 3 at 2.53 Å) [NiS₆ octahedron, angles 83 to 95°]", "Ga": "4 S (1 at 2.24 and 3 at 2.27 Å) [GaS₄ tetrahedron, angles 105 to 114°]", "S1": "1 Ga at 2.24 Å and 3 Nd at 2.84 Å", "S2": "1 Ga at 2.27 Å and 3 Nd (1 at 2.86, 1 at 2.92 and 1 at 3.09 Å)", "S3": "2 Ni at 2.45 and 2.53 Å (77° apart) and 3 Nd (1 at 2.84 and 2 at 2.89 Å)"}, "shortest_distances_of_other_pairs_Å": {"Ni–Ni": 3.1, "Nd–Ni": 3.41, "Nd–Ga": 3.64}, "lowest_mixture_of_other_formulas": [{"formula": "Nd3GaS6", "space_group": "Cmc2_1", "share_of_atoms": 0.833, "formation_energy_eV_per_atom": -2.013, "structure_is_by_analogy": true}, {"formula": "NiS", "space_group": "P6_3/mmc", "share_of_atoms": 0.167, "formation_energy_eV_per_atom": -0.486}], "energy_above_that_mixture_meV_per_atom": -12}, "structure": {"cell": {"a": 9.881, "c": 6.208}, "sites": [["Nd", "6c", 0.1554, 0.3757, 0], ["Ni", "2a", 0, 0, 0.3222], ["Ga", "2b", "1/3", "2/3", 0.4235], ["S", "2b", "1/3", "2/3", 0.7846], ["S", "6c", 0.0915, 0.5686, 0.2765], ["S", "6c", 0.0962, 0.2265, 0.5836]], "relaxed_in": "r²SCAN", "before_relaxation": {"source": "a calculated one from the Materials Project", "space_group": "P6_3", "cell": {"a": 9.869, "c": 6.202}, "sites": [["Nd", "6c", 0.1527, 0.374, 0], ["Ni", "2a", 0, 0, 0.3125], ["Ga", "2b", "1/3", "2/3", 0.4253], ["S", "2b", "1/3", "2/3", 0.7899], ["S", "6c", 0.0897, 0.5693, 0.2756], ["S", "6c", 0.0939, 0.2259, 0.5753]]}}, "notes_on_the_results": {"notes": ["Through its 7 S, Nd shares a face with 1 Ni, edges with 4 Nd, 1 Ni and 1 Ga, and corners with 6 Nd, 1 Ni and 2 Ga. Through its 6 S, Ni shares faces with 3 Nd and 2 Ni, edges with 3 Nd, and corners with 3 Nd. Through its 4 S, Ga shares edges with 3 Nd, and corners with 6 Nd.", "The formation energy is relative to double hcp Nd, ferromagnetic fcc Ni, α-Ga and orthorhombic S₈.", "The relaxed crystal is itself among the listed phases, one from the Materials Project, and the Materials Project or the COD lists a sample in its space group.", "The band gap is indirect, from a point near k = (0.2, 0, 0.33) to L. At their nearest, the two edges' k-points lie 0.28 Å⁻¹ apart. The least direct gap lies at L. Here k is in the reciprocal axes of the conventional cell.", "Without a U, the gap in r²SCAN of a compound with moments on an open d shell can be several times too narrow."]}, "run_times": {"relaxation_and_ground_state": ["The learned potential PET-OMat, first guess at the structure, which DFT may not use (24 atoms): 9 s on 4 vCPUs (Intel Xeon).", "Our DFT code, r²SCAN single point, 3 runs (24 atoms, 36 k-points): from 27 s (light settings) to 53 s (spin-polarised) on 4 vCPUs (AMD EPYC), summing to 2.1 min.", "Our DFT code, r²SCAN single point, 8 runs (spin-polarised): from 15 s (24 atoms, 36 k-points, light settings) to 83 s (48 atoms, 32 k-points, light settings) on 16 vCPUs (AMD EPYC), summing to 5.5 min.", "Our DFT code, r²SCAN relaxation, 2 runs (24 atoms, spin-polarised): 34 s (36 k-points, 6 steps) and 56 s (96 k-points, 5 steps) on 16 vCPUs (AMD EPYC).", "Our DFT code, r²SCAN single point with band energies, 2 runs (24 atoms, 96 k-points, spin-polarised): 85 s (bands at 61 k-points) and 95 s (bands at 94 k-points) on 16 vCPUs (AMD EPYC).", "Together these used 2.8 vCPU-hours."]}}